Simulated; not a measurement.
{"formula": "Y6ScIn2", "space_group": "C2/m", "property": "relaxed structure and formation energy", "method": {"name": "r²SCAN", "program": "dft", "known_error": "On alloys and other crystals with few anions or none in our tests, it missed measured formation enthalpies by 0.05 eV per atom and volumes by 1.5% on average. Its competing phases and elements may have used any of our builds. Put on one zero, their energies agreed within 0.13 meV per atom in nine of ten, but about one magnetic run in fifty ended in another state."}, "notes": ["A learned potential took the relaxation's first steps, and DFT finished it. No distortion of lower symmetry was looked for, except any that an order of spins or orbitals brings, so the crystal may be unstable against one.", "The hull is built from a list of measured and predicted phases of these elements, in the same method. Most of those were relaxed by a learned potential and then loosely by DFT, which in a few left the potential's cell as it was.", "In our tests the cohesive energies of 22 transition metals missed by 0.4 eV per atom on average, and a compound carries its elements' errors in proportion.", "The states at the Fermi level are averaged over about 0.1 eV.", "A label such as Y1 counts that element's sites, in the structure's order.", "The formation energy is relative to hcp Y (ferromagnetic in r²SCAN, unlike the real metal; the moments lower that metal by about 40 meV per Y atom), hcp Sc (ferromagnetic in r²SCAN, unlike the real metal; the moments lower that metal by about 40 meV per Sc atom) and tetragonal In.", "Our list of phases has no other structure of this formula, so none was compared."], "caution": "Some of these results are doubtful; see the notes after them.", "structure": {"cell": {"a": 12.823, "b": 3.654, "c": 11.767, "beta": 106.21}, "sites": [["Y", "4i", 0.0259, 0, 0.3455], ["Y", "4i", 0.305, 0, 0.4009], ["Y", "4i", 0.3269, 0, 0.1197], ["Sc", "2a", 0, 0, 0], ["In", "4i", 0.3606, 0, 0.8175]], "relaxed_in": "r²SCAN", "before_relaxation": {"source": "a calculated one from the Alexandria database", "space_group": "C2/m", "cell": {"a": 12.662, "b": 3.688, "c": 11.765, "beta": 106.89}, "sites": [["Y", "4i", 0.023, 0, 0.3424], ["Y", "4i", 0.3083, 0, 0.407], ["Y", "4i", 0.3271, 0, 0.1201], ["Sc", "2a", 0, 0, 0], ["In", "4i", 0.3593, 0, 0.8143]]}}, "values": {"formation_energy_eV_per_atom": -0.269, "energy_above_hull_meV_per_atom": 62, "cohesive_energy_eV_per_atom": 4.0, "band_gap_eV": 0.0, "states_at_fermi_level_per_eV_per_atom": 0.59, "unenhanced_sommerfeld_coefficient_mJ_per_K2_per_mol_of_atoms": 1.38, "density_g_per_cm3": 5.07, "volume_Å3_per_atom": 29.41, "magnetic_order": "antiferromagnetic", "kind_of_order_is_decided_in_this_method": true, "net_moment_μB_per_formula_unit": 0.0, "dimensions_of_bonding": 3, "is_polar": false, "nearest_neighbours_Å": {"Sc–In": 3.0, "Y–In": 3.26}, "neighbours": {"Y1": "2 In at 3.27 Å and 10 Y at 3.45 to 3.87 Å", "Y2": "2 In at 3.38 Å and 10 Y at 3.40 to 3.65 Å [anticuboctahedron]", "Y3": "4 In (2 at 3.26, 1 at 3.70 and 1 at 3.87 Å), 7 Y at 3.40 to 3.65 Å and 2 Sc at 3.46 Å", "Sc": "4 In at 3.00 Å, 4 Y at 3.46 Å and 2 Sc at 3.65 Å", "In": "2 Sc at 3.00 Å, 8 Y at 3.26 to 3.87 Å and 2 In at 3.65 Å [distorted anticuboctahedron]"}, "lowest_mixture_of_other_formulas": [{"formula": "Y2In", "space_group": "P6_3/mmc", "share_of_atoms": 0.556, "formation_energy_eV_per_atom": -0.495, "structure_is_from": "the Materials Project"}, {"formula": "Y", "share_of_atoms": 0.296}, {"formula": "Sc3In", "space_group": "P6_3/mmc", "share_of_atoms": 0.148, "formation_energy_eV_per_atom": -0.382, "structure_is_from": "the Materials Project"}], "energy_above_that_mixture_meV_per_atom": 62}, "notes_on_the_results": {"notes": ["DFT often gives a metal weak moments that the real one lacks, so this one's may not be real."]}, "run_times": {"relaxation_and_ground_state": ["The learned potential PET-MAD, first guess at the structure, which DFT may not use (9 atoms): 12 s on 4 vCPUs (AMD EPYC).", "r²SCAN single point, 2 runs (9 atoms): 19 s (120 k-points, light settings) and 55 s (36 k-points, spin-polarised) on 4 vCPUs (Intel Xeon).", "r²SCAN single point, 16 runs (spin-polarised): from 14 s (9 atoms, 144 k-points, light settings) to 11 min (36 atoms, 60 k-points, light settings) on 16 vCPUs (AMD EPYC), summing to 21 min.", "r²SCAN relaxation, 2 runs (spin-polarised): 37 s (9 atoms, 180 k-points, 5 steps) and 89 s (18 atoms, 72 k-points, 6 steps) on 16 vCPUs (AMD EPYC).", "r²SCAN single point with band energies (18 atoms, 200 k-points, bands at 148 k-points, spin-polarised): 1.7 min on 16 vCPUs (AMD EPYC).", "Together these used 6.7 vCPU-hours."]}}